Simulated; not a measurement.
{"material": "amorphous SiO₂/largely crystalline HfO₂ with an oxide layer of 75% La and 25% Zr", "family": "dipole layers between amorphous silica and largely crystalline hafnia", "design": {"dopant": "La", "codopant": "Zr", "share": 25}, "added_cations_1e14_per_cm2": {"La": 5.44, "Zr": 1.81}, "method": "Learned potentials made this structure. NEP89 quenched the two films, and PET-MAD relaxed them, and then, with every mass set to 25 u, melted the middle of the stack at 5000 K, held it at 3200 K for 4.5 ps, cooled it to 1400 K in 9 ps and then to 100 K, and relaxed it. r²SCAN at 500 eV (PAW, Γ point, dipole correction) then relaxed it for up to 12 steps, towards 0.12 eV/Å. Atoms tagged 0 stayed where the potentials put them, and those tagged 2 moved as one body. The undoped stacks' and crystalline oxides' values were calculated beforehand in the DFT code, with the same PAW files. A threshold shift is the vacuum step of a blank, which is the same stack with a layer of HfO₂, less this stack's.", "check_against_measurements": "This method missed its check: for six elements, differences between mean shifts were 0.32 V off, where 0.25 was allowed and predicting no change gives 0.44. That supports a large change's direction, and not its size. The other quantities are unchecked. No measured shift was compared for Zr.", "limits": "There is no silicon channel, gate metal or fixed charge, and the layer was put at the interface by hand. The potentials have no explicit long-range electrostatics. PET-MAD's energies favour large dipoles more than r²SCAN's do, so it probably exaggerates differences between layers. The slab's free faces can set its gap. The melt's height is fixed by an assumed volume for each oxide, which the added thickness mostly repeats.", "note": "This is one small glass. Its step scatters from glass to glass by 0.6 to 1.2 V, depending on the layer, so only the mean of many is a prediction. A state's shares are as the DFT code divides it among the atoms, and another division would give other shares.", "zero_of_the_shifts": "The blank only adds HfO₂ to HfO₂, which should shift nothing, yet its vacuum step lies 0.26 ± 0.05 V from that of the stack with no layer, for an unknown cause. So the zero of these shifts is unsure by about that much, and those from the blank were mostly more negative than the measured ones.", "threshold_shift_of_all_cells_V": {"mean": -0.582, "standard_error": 0.071, "cells": 128, "mean_from_the_stack_with_no_layer": -0.317}, "r2SCAN": {"vacuum_step_hafnia_less_silica_eV": -0.726, "slab_gap_eV": 4.039, "highest_filled_state_shares": {"O": 0.95, "Si": 0.0, "Hf": 0.04, "Zr": 0.0, "La": 0.01}, "lowest_empty_state_shares": {"O": 0.42, "Si": 0.0, "Hf": 0.57, "Zr": 0.0, "La": 0.01}, "threshold_shift_V": -0.867, "largest_force_left_eV_per_angstrom": 0.089, "dopants": {"La": {"effective_coordination_number": 5.04, "oxygen_bond_angstrom": 2.434, "share_of_its_oxygens_on_Si": 0.32, "share_of_its_oxygens_on_Hf": 0.64}, "Zr": {"effective_coordination_number": 5.83, "oxygen_bond_angstrom": 2.127, "share_of_its_oxygens_on_Si": 0.42, "share_of_its_oxygens_on_Hf": 0.5}}, "Si_O_Si_bridges": 45, "oxygens_on_one_Si": 7, "O_O_bonds": 0}, "structure_from_the_learned_potentials": {"cell_angstrom": [10.5, 10.5, 29.0], "elements": "O O O Si O O Si O O Si Si Si O O Si Si O Si O Si O Si Si Si O O Si O Si O O O Si Si O O Si O O Si O O Si O O O O O O O O O O Si O Si Si O O Si O O O O O O O O Si O O O O O O O Hf Hf Hf Hf Hf Hf O Hf O Hf O O O O Hf O Hf O O O Hf O O Hf O O O O O O Hf Hf O O O O Hf Hf O O O O O O O O O O Hf O O O O O Hf Hf Hf Hf O Hf O Hf O O O O O Hf O Zr O La O La La O O O O O O Zr La O La O O O La", "tags": "100100001000001110111101111100100010100001000010111100110001100001110101211222212111111212221122221122111111212121212111212221212211222212121221111111111111111111111", "positions_angstrom": [[10.466, 3.245, 13.239], [1.394, 6.51, 7.297], [8.62, 4.161, 5.04], [9.424, 5.994, 10.336], [8.257, 10.079, 8.579], [5.277, 7.773, 5.511], [3.845, 8.242, 6.079], [9.301, 0.424, 6.478], [5.155, 8.26, 10.062], [4.896, 7.31, 8.79], [1.675, 0.043, 8.665], [8.517, 4.153, 8.167], [9.757, 8.275, 7.211], [2.667, 0.768, 7.628], [8.439, 10.338, 10.178], [6.945, 2.55, 10.998], [5.95, 1.946, 12.27], [6.628, 7.547, 6.365], [4.488, 5.819, 9.411], [2.735, 10.205, 11.612], [5.629, 9.616, 12.248], [8.417, 8.003, 12.058], [4.367, 3.67, 6.082], [4.855, 8.31, 11.632], [10.021, 10.318, 10.664], [8.446, 5.021, 13.601], [9.327, 4.126, 12.562], [9.625, 10.449, 13.453], [2.022, 5.938, 5.914], [6.277, 7.185, 7.932], [7.848, 9.073, 11.001], [3.202, 4.806, 5.948], [3.911, 0.792, 6.617], [8.727, 9.536, 7.129], [6.542, 2.434, 9.373], [3.847, 7.892, 7.683], [10.33, 9.83, 12.183], [3.892, 2.138, 5.659], [4.679, 3.568, 7.672], [0.535, 7.675, 8.017], [0.061, 2.708, 6.208], [8.201, 3.351, 11.696], [7.195, 4.681, 5.71], [7.486, 8.92, 6.297], [1.434, 8.998, 8.261], [0.747, 5.16, 5.197], [7.802, 8.148, 13.527], [3.81, 9.864, 5.837], [10.398, 6.961, 9.422], [7.783, 1.106, 10.835], [8.23, 6.649, 11.227], [3.242, 8.648, 11.736], [7.202, 4.192, 7.248], [10.064, 4.243, 5.859], [10.073, 8.196, 12.205], [4.45, 4.459, 10.43], [5.148, 2.332, 8.6], [7.341, 6.294, 5.649], [0.371, 0.977, 8.464], [5.287, 0.607, 12.869], [2.432, 0.114, 10.1], [2.702, 7.331, 5.325], [9.688, 4.899, 7.31], [8.979, 2.593, 8.284], [5.714, 4.137, 5.232], [10.25, 5.175, 11.519], [4.096, 2.93, 9.827], [8.51, 4.951, 9.524], [9.943, 1.676, 7.332], [5.972, 4.157, 11.045], [5.21, 1.019, 7.613], [3.572, 4.912, 11.725], [9.966, 1.04, 23.96], [2.446, 10.47, 15.85], [8.544, 3.321, 17.043], [1.217, 3.433, 21.945], [2.969, 4.85, 22.426], [1.217, 2.187, 23.532], [8.223, 7.432, 23.536], [2.314, 8.427, 16.297], [6.469, 4.851, 22.425], [8.216, 0.848, 19.799], [0.83, 2.89, 16.144], [5.902, 6.866, 17.011], [4.386, 7.963, 15.773], [5.008, 1.659, 20.14], [7.613, 5.891, 17.422], [8.228, 8.681, 21.953], [4.762, 5.415, 17.765], [1.218, 5.96, 22.145], [9.97, 10.096, 22.438], [1.22, 8.682, 21.952], [1.468, 6.105, 19.395], [9.66, 2.37, 19.487], [9.973, 8.728, 23.915], [2.968, 8.73, 23.908], [8.218, 2.185, 23.53], [2.966, 3.483, 23.901], [3.203, 7.304, 19.877], [1.288, 4.899, 16.278], [9.967, 3.481, 23.906], [4.718, 0.712, 22.142], [1.163, 1.208, 18.448], [0.532, 9.041, 17.339], [5.646, 7.595, 18.947], [2.987, 9.268, 18.123], [4.408, 9.042, 19.625], [3.059, 0.914, 17.554], [4.72, 5.964, 22.137], [7.022, 8.656, 16.119], [6.466, 3.482, 23.896], [2.852, 10.116, 20.398], [2.966, 10.098, 22.435], [9.959, 1.875, 17.338], [2.973, 6.288, 23.954], [10.398, 4.84, 20.287], [8.22, 0.708, 22.146], [9.893, 10.238, 20.248], [6.674, 3.497, 15.072], [2.888, 4.786, 20.299], [2.968, 1.042, 23.957], [2.39, 5.08, 14.63], [1.216, 0.71, 22.147], [4.716, 3.438, 21.942], [6.468, 10.099, 22.434], [6.727, 2.384, 19.521], [6.47, 6.288, 23.953], [3.222, 2.284, 19.506], [8.224, 3.433, 21.944], [8.221, 5.961, 22.142], [1.271, 2.984, 19.819], [4.633, 5.815, 19.66], [4.717, 2.188, 23.526], [4.721, 7.434, 23.532], [9.969, 6.286, 23.958], [9.97, 4.848, 22.43], [6.325, 10.374, 20.366], [1.22, 7.433, 23.537], [6.322, 5.031, 20.338], [6.471, 8.73, 23.906], [8.289, 0.618, 17.887], [4.719, 8.686, 21.95], [6.466, 1.041, 23.955], [1.002, 9.394, 19.32], [4.193, 2.139, 16.568], [5.97, 8.491, 14.485], [10.041, 5.59, 15.829], [1.001, 1.494, 14.328], [3.683, 0.712, 12.467], [8.28, 4.454, 19.299], [1.834, 6.246, 12.947], [5.186, 7.186, 12.721], [6.402, 6.25, 15.088], [1.383, 10.215, 12.462], [5.66, 0.237, 14.407], [1.925, 6.55, 17.392], [0.301, 7.615, 19.598], [8.129, 4.876, 15.697], [9.486, 8.936, 15.536], [4.829, 0.396, 18.526], [5.779, 4.773, 13.339], [9.919, 0.667, 15.812], [1.241, 7.897, 14.706], [1.233, 4.232, 18.294], [6.335, 1.692, 16.427]]}, "structure_after_r2SCAN": {"cell_angstrom": [10.5, 10.5, 29.0], "elements": "O O O Si O O Si O O Si Si Si O O Si Si O Si O Si O Si Si Si O O Si O Si O O O Si Si O O Si O O Si O O Si O O O O O O O O O O Si O Si Si O O Si O O O O O O O O Si O O O O O O O Hf Hf Hf Hf Hf Hf O Hf O Hf O O O O Hf O Hf O O O Hf O O Hf O O O O O O Hf Hf O O O O Hf Hf O O O O O O O O O O Hf O O O O O Hf Hf Hf Hf O Hf O Hf O O O O O Hf O Zr O La O La La O O O O O O Zr La O La O O O La", "tags": "100100001000001110111101111100100010100001000010111100110001100001110101211222212111111212221122221122111111212121212111212221212211222212121221111111111111111111111", "positions_angstrom": [[10.617, 3.318, 13.051], [1.394, 6.51, 7.297], [8.62, 4.161, 5.04], [9.405, 6.017, 10.258], [8.257, 10.079, 8.579], [5.277, 7.773, 5.511], [3.845, 8.242, 6.079], [9.301, 0.424, 6.478], [5.13, 8.305, 10.031], [4.896, 7.31, 8.79], [1.675, 0.043, 8.665], [8.517, 4.153, 8.167], [9.757, 8.275, 7.211], [2.667, 0.768, 7.628], [8.317, 10.369, 10.18], [6.868, 2.623, 11.031], [5.906, 2.026, 12.338], [6.628, 7.547, 6.365], [4.517, 5.826, 9.432], [2.722, 10.234, 11.594], [5.588, 9.663, 12.234], [8.436, 8.013, 12.022], [4.367, 3.67, 6.082], [4.826, 8.346, 11.601], [9.889, 10.473, 10.68], [8.638, 5.075, 13.399], [9.399, 4.097, 12.368], [9.611, 10.512, 13.432], [2.022, 5.938, 5.914], [6.277, 7.185, 7.932], [7.812, 9.047, 10.966], [3.202, 4.806, 5.948], [3.911, 0.792, 6.617], [8.727, 9.536, 7.129], [6.531, 2.616, 9.366], [3.847, 7.892, 7.683], [10.279, 9.909, 12.144], [3.892, 2.138, 5.659], [4.679, 3.568, 7.672], [0.535, 7.675, 8.017], [0.061, 2.708, 6.208], [8.306, 3.241, 11.548], [7.195, 4.681, 5.71], [7.486, 8.92, 6.297], [1.434, 8.998, 8.261], [0.747, 5.16, 5.197], [7.878, 8.19, 13.504], [3.81, 9.864, 5.837], [10.398, 6.993, 9.396], [7.465, 1.033, 10.795], [8.273, 6.657, 11.209], [3.22, 8.688, 11.707], [7.202, 4.192, 7.248], [10.064, 4.243, 5.859], [10.09, 8.267, 12.116], [4.445, 4.473, 10.476], [5.148, 2.332, 8.6], [7.341, 6.294, 5.649], [0.371, 0.977, 8.464], [5.263, 0.664, 12.866], [2.444, 0.15, 10.081], [2.702, 7.331, 5.325], [9.688, 4.899, 7.31], [8.979, 2.593, 8.284], [5.714, 4.137, 5.232], [10.288, 5.13, 11.315], [4.106, 2.932, 9.843], [8.429, 5.023, 9.468], [9.943, 1.676, 7.332], [5.913, 4.184, 11.222], [5.21, 1.019, 7.613], [3.468, 4.938, 11.694], [10.101, 1.39, 23.736], [2.571, 10.667, 15.6], [8.804, 3.592, 16.814], [1.352, 3.784, 21.72], [3.104, 5.201, 22.202], [1.351, 2.538, 23.308], [8.357, 7.783, 23.311], [2.433, 8.626, 16.121], [6.604, 5.202, 22.201], [8.352, 1.122, 19.589], [1.34, 2.901, 16.087], [6.158, 7.091, 16.878], [4.487, 8.128, 15.672], [5.11, 1.965, 19.874], [7.935, 6.195, 17.144], [8.363, 9.032, 21.729], [4.979, 5.636, 17.618], [1.353, 6.311, 21.921], [10.104, 10.447, 22.214], [1.355, 9.033, 21.728], [1.56, 6.41, 19.197], [9.778, 2.648, 19.303], [10.107, 9.079, 23.691], [3.103, 9.081, 23.684], [8.353, 2.536, 23.306], [3.101, 3.834, 23.676], [3.318, 7.639, 19.638], [1.618, 4.983, 16.14], [10.102, 3.832, 23.682], [4.852, 1.063, 21.918], [1.295, 1.41, 18.348], [0.667, 9.301, 17.146], [5.788, 7.876, 18.77], [3.092, 9.599, 17.9], [4.531, 9.353, 19.364], [3.132, 1.259, 17.219], [4.855, 6.315, 21.913], [7.096, 8.843, 16.008], [6.6, 3.832, 23.672], [3.045, 10.482, 20.181], [3.101, 10.449, 22.21], [10.17, 2.159, 17.176], [3.108, 6.638, 23.73], [10.508, 5.166, 20.083], [8.355, 1.059, 21.922], [10.03, 10.541, 20.051], [6.801, 3.698, 14.991], [3.002, 5.112, 20.08], [3.102, 1.393, 23.732], [2.829, 5.188, 14.533], [1.35, 1.061, 21.923], [4.85, 3.789, 21.718], [6.602, 10.45, 22.21], [6.844, 2.661, 19.22], [6.604, 6.639, 23.729], [3.355, 2.64, 19.232], [8.358, 3.784, 21.72], [8.355, 6.312, 21.918], [1.408, 3.254, 19.66], [4.764, 6.127, 19.475], [4.851, 2.539, 23.302], [4.856, 7.785, 23.308], [10.103, 6.637, 23.734], [10.104, 5.198, 22.206], [6.433, 10.698, 20.122], [1.354, 7.784, 23.312], [6.468, 5.35, 20.124], [6.606, 9.081, 23.682], [8.483, 0.822, 17.691], [4.854, 9.037, 21.726], [6.6, 1.392, 23.73], [1.176, 9.726, 19.135], [4.323, 2.426, 16.211], [6.006, 8.588, 14.342], [10.443, 5.494, 15.354], [1.141, 1.594, 14.131], [3.647, 0.751, 12.469], [8.413, 4.726, 19.069], [1.551, 6.261, 13.005], [5.192, 7.241, 12.687], [6.442, 6.373, 14.959], [1.34, 10.276, 12.378], [5.685, 0.295, 14.386], [2.044, 6.75, 17.193], [0.442, 7.941, 19.382], [8.286, 5.048, 15.394], [9.469, 9.258, 15.559], [4.925, 0.746, 18.223], [5.189, 4.833, 13.614], [10.02, 0.995, 15.643], [1.384, 8.022, 14.54], [1.28, 4.458, 18.123], [6.48, 1.865, 16.301]]}, "run_times": ["melt and quench of 2 cells with the learned potential PET-MAD, 64 runs (165 atoms): 2,070 to 5,464 s each on 4 vCPUs (AMD EPYC, Intel Xeon).", "r²SCAN relaxation, 128 runs (165 atoms): 116 to 907 s each on 16 vCPUs (AMD EPYC, Intel Xeon).", "HSE06 single point, 4 runs (165 atoms): 551 to 879 s each on 16 vCPUs (AMD EPYC, Intel Xeon)."]}